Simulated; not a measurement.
{"formula": "La2MnZnC", "space_group": "P4/mmm", "property": "relaxed structure and formation energy", "method": {"name": "r²SCAN", "program": "dft", "known_error": "On magnetic metals in our tests, it missed measured formation enthalpies by 0.08 eV per atom and volumes by 2% on average. Its competing phases and elements may have used any of our builds. Put on one zero, their energies agreed within 0.13 meV per atom in nine of ten, but about one magnetic run in fifty ended in another state."}, "notes": ["A learned potential took the relaxation's first steps, and DFT finished it. No distortion of lower symmetry was looked for, except any that an order of spins or orbitals brings, so the crystal may be unstable against one.", "The hull is built from a list of measured and predicted phases of these elements, in the same method. Most of those were relaxed by a learned potential and then loosely by DFT, which in a few left the potential's cell as it was.", "In our tests the cohesive energies of 22 transition metals missed by 0.4 eV per atom on average, and a compound carries its elements' errors in proportion.", "The states at the Fermi level are averaged over about 0.1 eV.", "Our list of phases has no other structure of this formula, so none was compared.", "r²SCAN can give a metal moments that are too large, or that the real one lacks, and can choose the wrong order."], "structure": {"cell": {"a": 5.34, "c": 3.918}, "sites": [["La", "2e", 0, 0.5, 0.5], ["Mn", "1a", 0, 0, 0], ["Zn", "1c", 0.5, 0.5, 0], ["C", "1b", 0, 0, 0.5]], "relaxed_in": "r²SCAN", "before_relaxation": {"source": "a calculated one from the Alexandria database", "space_group": "P4/mmm", "cell": {"a": 5.362, "c": 3.796}, "sites": [["La", "2e", 0, 0.5, 0.5], ["Mn", "1a", 0, 0, 0], ["Zn", "1c", 0.5, 0.5, 0], ["C", "1b", 0, 0, 0.5]]}}, "values": {"formation_energy_eV_per_atom": -0.251, "energy_above_hull_meV_per_atom": 23, "cohesive_energy_eV_per_atom": 4.29, "band_gap_eV": 0.0, "states_at_fermi_level_per_eV_per_atom": 0.73, "unenhanced_sommerfeld_coefficient_mJ_per_K2_per_mol_of_atoms": 1.72, "density_g_per_cm3": 6.1, "volume_Å3_per_atom": 22.34, "magnetic_order": "antiferromagnetic", "kind_of_order_is_decided_in_this_method": true, "net_moment_μB_per_formula_unit": 0.0, "dimensions_of_bonding": 3, "is_polar": false, "nearest_neighbours_Å": {"Mn–C": 1.96, "La–C": 2.67, "La–Zn": 3.31}, "neighbours": {"La": "2 C at 2.67 Å (180° apart), 4 Mn at 3.31 Å, 4 Zn at 3.31 Å and 6 La (4 at 3.78 and 2 at 3.92 Å)", "Mn": "2 C at 1.96 Å (180° apart) and 8 La at 3.31 Å", "Zn": "8 La at 3.31 Å", "C": "2 Mn at 1.96 Å (180° apart) and 4 La at 2.67 Å [CMn₂La₄ octahedron]"}, "shortest_distances_of_other_pairs_Å": {"Mn–Zn": 3.78, "Mn–Mn": 3.92, "Zn–Zn": 3.92}, "lowest_mixture_of_other_formulas": [{"formula": "La11Mn3C18", "space_group": "R-3", "share_of_atoms": 0.356, "formation_energy_eV_per_atom": -0.378, "structure_is_from": "the Materials Project"}, {"formula": "LaZn", "space_group": "Pm-3m", "share_of_atoms": 0.311, "formation_energy_eV_per_atom": -0.329, "structure_is_from": "the Materials Project"}, {"formula": "LaMn5", "space_group": "Amm2", "share_of_atoms": 0.2, "formation_energy_eV_per_atom": -0.022, "structure_is_by_analogy": true}, {"formula": "La2Zn", "space_group": "I4/mmm", "share_of_atoms": 0.133, "formation_energy_eV_per_atom": -0.242, "structure_is_by_analogy": true}], "energy_above_that_mixture_meV_per_atom": 23}, "notes_on_the_results": {"notes": ["The formation energy is relative to double hcp La, antiferromagnetic δ-Mn (lower in r²SCAN than its usual form), hcp Zn and graphite."]}, "run_times": {"relaxation_and_ground_state": ["The learned potential PET-OMat, first guess at the structure, which DFT may not use (5 atoms): 10 s on 4 vCPUs (AMD EPYC).", "r²SCAN single point, 10 runs: from 7 s (5 atoms, 350 k-points, light settings) to 30 s (5 atoms, 784 k-points, spin-polarised) on 4 vCPUs (Intel Xeon), summing to 3.1 min.", "r²SCAN single point, 3 runs (spin-polarised): from 14 s (10 atoms, 392 k-points) to 22 s (20 atoms, 96 k-points, light settings) on 16 vCPUs (Intel Xeon), summing to 51 s.", "r²SCAN relaxation (5 atoms, 350 k-points, spin-polarised, 5 steps): 33 s on 4 vCPUs (Intel Xeon).", "r²SCAN relaxation (10 atoms, 245 k-points, spin-polarised, 5 steps): 17 s on 16 vCPUs (Intel Xeon).", "r²SCAN single point with band energies (10 atoms, 392 k-points, bands at 100 k-points, spin-polarised): 11 s on 16 vCPUs (AMD EPYC).", "Together these used 37 vCPU-minutes."]}}